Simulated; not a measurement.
{"formula": "WSe2", "space_group": "P6_3/mmc", "property": "point defect", "of": {"defect": "Sb on W's site"}, "method": {"name": "r²SCAN+rVV10 supercell at one k-point, searched from several starting structures in PBEsol, corrected for its size, and set against HSE06's band edges, with the energies of the states that are stable or nearly so from a larger supercell of 114 atoms", "program": "VASP 6.6.1, with our DFT code for the band edges and the permittivity, and pydefect 0.10.1 for the correction", "known_error": "This sort of defect wasn't checked systematically, but donors' levels deeper than 0.1 eV were 0.4 eV from measured ones on average, and anion vacancies' 0.6 eV; formation energies were 0.5 eV off for Schottky and Frenkel pairs, nearly all in halides, and a like calculation of neutral oxygen vacancies was 0.8 eV off; those tests had no larger supercell."}, "notes": ["Charges from +1 to −3 were calculated, in a supercell of 54 atoms whose images lie 9.9 Å apart. There, at one mean-value k-point, away from Γ, VASP relaxed 23 defect structures with PBEsol, and then, with r²SCAN+rVV10, the best at each charge that the defect held. A relaxation stops, often at its first step in the second functional, once it is predicted to gain under 4 meV more in the first or 8 meV in the second, and that gain is counted. One that runs out of steps may have up to 50 meV left. The size correction (after Kumagai and Oba) uses a static permittivity of 6.4 to 14.6 by axis.", "The remaining notes are on the crystal's structure and ground state.", "The gap in r²SCAN+rVV10 is typically 20 to 30% too narrow, by our tests."], "caution": "Some of these results are doubtful; see the notes after them.", "values": {"host_band_gap_eV": 1.5, "stable_charges": [0, -1, -2], "transition_levels": [{"charges": "0/-1", "above_valence_band_eV": 0.52, "below_conduction_band_eV": 0.98}, {"charges": "-1/-2", "above_valence_band_eV": 1.38, "below_conduction_band_eV": 0.12}], "formation_energy_with_fermi_level_at_valence_band_top_eV": {"+1": 3.56, "0": 3.49, "-1": 4.01, "-2": 5.39, "-3": 7.11}, "formation_energy_with_fermi_level_in_mid_gap_eV": 3.26, "growth_for_these_energies": {"favours_the_defect": "most", "chemical_potentials_from_elements_at_0_K_eV": {"Sb": -0.71, "W": -1.82}, "in_equilibrium_with": ["solid SbSe₂ (structure by analogy)"]}, "unpaired_electrons": {"0": 1, "-1": 0, "-2": 1}, "capture_of_a_carrier": {"charge_before": 0, "captures": "electron", "zero_phonon_line_eV": 0.98, "relaxation_energy_eV": 0.04, "mean_phonon_energy_meV": null, "huang_rhys_factor": null, "classical_barrier_to_nonradiative_capture_eV": null, "emission_peak_if_radiative_eV": 0.94, "emission_width_at_300_K_eV": 0.11}}, "structure": {"cell": {"a": 3.3, "c": 13.149}, "sites": [["W", "2c", "1/3", "2/3", 0.25], ["Se", "4f", "1/3", "2/3", 0.6233]], "relaxed_in": "r²SCAN+rVV10", "starting_structure": "a measured one from the Crystallography Open Database"}, "ground_state": {"method": "r²SCAN+rVV10", "program": "our DFT code", "energy_above_hull_meV_per_atom": 0, "magnetic_order": "none"}, "notes_on_the_results": {"notes": ["Aligned by the mean electrostatic potential, HSE06's valence-band top lies 0.18 eV below r²SCAN+rVV10's, and its conduction-band bottom 0.20 eV above r²SCAN+rVV10's, whose gap is 1.12 eV with the supercell's settings. These values leave out spin–orbit coupling, which narrows the ground state's gap by 0.08 eV. Unless it is said below, a deep level stays put while those edges move, so its depth changes by that edge's shift.", "With r²SCAN+rVV10, VASP also relaxed the states that are stable or nearly so in a larger supercell, of 114 atoms whose images lie 14.4 Å apart, and corrected them likewise. That changed their energies by +0.14 eV at +1, −0.09 eV at 0, −0.30 eV at −1, −0.32 eV at −2 and −0.24 eV at −3. The results include those changes, while the structures, the relaxation that follows a capture and any other state's energy are the first cell's. Counting from the valence-band top, the first cell alone gave (+1/0) at 0.16 eV; (0/−1) at 0.73 eV; (−1/−2) at 1.41 eV. A still larger cell might move (0/−1) and the formation energy by up to as much again, either way.", "No positive state was found to be stable in the gap (though the crossing (+1/0) lies only 0.07 eV inside the valence band).", "At a charge of 0, with one unpaired electron and 84% of the atoms' spin on four W, it has 6 Se at 2.61 to 2.78 Å and 2 W at 3.13 Å, where W had 6 Se at 2.53 Å and 2 W at 3.30 Å, and lies 0.3 Å off the site. At a charge of −1, it has 6 Se at 2.62 to 2.75 Å and 2 W at 3.14 Å, where W had 6 Se at 2.53 Å and 2 W at 3.30 Å, and lies 0.3 Å off the site. At a charge of −2, with one unpaired electron, it has 6 Se at 2.66 to 2.75 Å and 2 W at 3.25 Å, where W had 6 Se at 2.53 Å and 2 W at 3.30 Å.", "At a charge of 0 the defect can capture an electron from the conduction-band bottom, which frees 0.98 eV. The atoms then move, by 1.3 amu^½ Å in mass-weighted distance, and give 0.04 eV to phonons, so the emission peaks at 0.94 eV. They relax too little within the cell for the phonons' energy to be told from noise, but by a classical estimate the band is 0.11 eV wide at half its height at 300 K. As it came, that energy is 20 meV, for a Huang–Rhys factor of 2.0, which is only for information. The two states' parabolas cross 5.5 eV up, which is the classical barrier to capture without light. Any error in HSE06's gap passes into these energies. With so little relaxation the barrier can't be told from noise either. In our tests in GaN, this method's emission peaks were 0.15 to 0.9 eV too low.", "That near the conduction-band bottom, and at so high a charge, (−1/−2) may not lie in the gap at all, given the error of the correction for the cell's size.", "At a charge of −3, where it isn't stable, the last carriers may be the band's own, which only so small a cell holds near the defect. The level (−1/−2) lies inside r²SCAN's own conduction band, and would leave the gap if it moved with that edge to HSE06's. Only the nearest neighbours are listed, so longer bonds may be left out.", "The functionals r²SCAN+rVV10 and HSE06 agree that this defect can turn negative (an acceptor level), but not on its charges: in r²SCAN+rVV10 it is stable at a charge of 0, −1 and −2; in HSE06 at 0 and −1. A level counts here however deep it is, and needn't dope the crystal. The one level that can be compared is (0/−1): r²SCAN+rVV10 and HSE06 put it 35% and 36% of the way up their gaps, and differ by 1% of the gap. These results aren't independent: the hybrid starts from r²SCAN+rVV10's structures and spins and tries no other charge, and r²SCAN+rVV10 takes HSE06's band edges. The defect wasn't calculated in DD-RSH-CAM.", "Across a series of dopants on W's site in this crystal, r²SCAN+rVV10, HSE06 and DD-RSH-CAM mostly agree on the trend of the levels that all three give as values. Among 15 dopants, 109 pairs of those levels have the same charges and lie at least 5% of the gap apart in some functional, and all three put 108 of these pairs in the same order. That leaves out any level that one of them doesn't settle, on which they may agree less. On whether a dopant can turn positive, negative, both or neither anywhere in the gap, they agree for 13 of the 15 whose stable charges all three give."]}, "run_times": {"this_property": ["Our DFT code, r²SCAN single point, 2 runs (6 atoms): 4 s (363 k-points) and 6 s (98 k-points) on 4 vCPUs.", "Our DFT code, r²SCAN single point with band energies, 3 runs (6 atoms): from 4 s (98 k-points, bands at 27 k-points) to 15 s (243 k-points, bands at 4 k-points) on 4 vCPUs, summing to 28 s.", "Our DFT code, HSE06 single point with band energies (6 atoms, 128 k-points, bands at 3 k-points): 21 s on 16 vCPUs (AMD EPYC).", "Our DFT code, r²SCAN DFPT Γ-point phonons, permittivity and Born charges with their ground state (6 atoms, 128 k-points, further k-points of its own for the field's response): 44 s on 4 vCPUs (AMD EPYC 9R45).", "pydefect, finite-size charge corrections, 33 runs: 1 to 3 s each on 4 vCPUs (AMD EPYC), summing to 85 s.", "Its runs, timed or not, include those on the perfect crystal, and any on an element, but not those behind its hull of competing phases."]}}